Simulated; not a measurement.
{"formula": "YInGeS4", "space_group": "P2_1", "property": "Bader charges", "method": {"name": "r²SCAN+rVV10, with Bader's analysis of the density", "program": "our DFT code", "known_error": "In our tests on over 100 crystals, our DFT code's and VASP's mean charges of an element differed by 0.01 e in the median, and by about 0.3 e at most, in perchlorates, where our DFT code's match a calculation with all the electrons."}, "notes": ["Sites are numbered by element in the order of the structure's list, and are given only where an element's atoms differ by 0.05 e or more.", "A Bader charge is not an oxidation state: in a salt it's usually smaller, and in an alloy it also counts how the atoms share the space.", "Our own script averages the atoms' charges, and gives any maximum of the density on a bond between two like atoms of a non-metal or metalloid to those atoms.", "The remaining notes are on the crystal's structure and ground state.", "The gap in r²SCAN+rVV10 is typically 20 to 30% too narrow, by our tests."], "structure": {"cell": {"a": 6.434, "b": 6.637, "c": 8.433, "beta": 108.14}, "sites": [["Y", "2a", 0.2287, 0, 0.0527], ["In", "2a", 0.2756, -0.03, 0.5702], ["Ge", "2a", 0.2192, 0.5314, 0.8194], ["S", "2a", 0.0109, 0.2612, 0.7916], ["S", "2a", 0.0276, 0.275, 0.224], ["S", "2a", 0.424, 0.5431, 0.6539], ["S", "2a", 0.4347, 0.5927, 0.0781]], "relaxed_in": "r²SCAN+rVV10", "starting_structure": "a calculated one from the Open Quantum Materials Database"}, "values": {"mean_charges_e": {"Y": 2.04, "In": 0.76, "Ge": 1.37, "S": -1.04}, "charges_of_unlike_sites_e": {"S1": -1.04, "S2": -1.05, "S3": -1.0, "S4": -1.08}, "mean_basin_volumes_Å3": {"Y": 14.7, "In": 28.8, "Ge": 12.1, "S": 28.9}}, "ground_state": {"method": "r²SCAN+rVV10", "program": "our DFT code", "energy_above_hull_meV_per_atom": 113, "magnetic_order": "none"}, "run_times": {"this_property": ["Our DFT code, r²SCAN+rVV10 single point with Bader charges (14 atoms, 120 k-points): 18 s on 16 vCPUs (AMD EPYC)."]}}